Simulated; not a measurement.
{"formula": "La2ZrNi9", "space_group": "R-3m", "property": "orbital make-up of the electronic states", "method": {"name": "r²SCAN, with Löwdin's projections of the states", "program": "our DFT code", "known_error": "In our tests on 61 crystals, our DFT code and VASP agreed within 0.05 eV on a centre and 1 point on a share nine times in ten, but another choice of orbitals often changes a share by 10 to 60% of itself, and typically moves a centre by 0.1 eV, or by 0.3 for an early metal's d and 0.7 for a metal's p."}, "notes": ["Our DFT code projects the states on free atoms' orbitals, made orthogonal by Löwdin's method, and our own script averages over energy, so counts and shares are approximate.", "A shell's centre is the mean energy of the middle 80% of its filled states, over all its element's atoms, and its marks are the means around their 10% and 90% points. Its count includes its share of the bonds, so a formally empty shell has one too.", "Energies are from the Fermi level, and states are counted down to −12 eV, or −17 for La 5d and Zr 4d. A shell may have gaps between its marks, so its centre is a mean and needn't be a level. Weight in a distant band can pull a mark far out, and the centre too.", "Densities of states are of both spins, and are converged to about 5%, except beside narrow peaks and in dips. Those at the Fermi level are averaged over about 0.1 eV, so beside a steep edge they take in its tail.", "The rest of the states lies in shells that aren't named, such as most elements' outer s, or in no orbital, as between the atoms. Most metals' empty p shells aren't projected on, so their neighbours' counts and shares take in part of that weight.", "The d shell of La is wide enough to take in part of the neighbours' states, so its weight in the filled states and at the Fermi level can be too high.", "The f shell of La is empty in the free atom, so its count is mixed in from other states, and its weight in the filled states and at the Fermi level depends much on the projection."], "values": {"filled_shells": {"La 5d": {"electrons_per_atom": 2.7, "centre_eV": -2.77, "lower_mark_eV": -4.9, "upper_mark_eV": -0.9}, "La 4f": {"electrons_per_atom": 0.3, "centre_eV": -1.85, "lower_mark_eV": -3.4, "upper_mark_eV": -0.6}, "Zr 4d": {"electrons_per_atom": 2.9, "centre_eV": -2.67, "lower_mark_eV": -4.9, "upper_mark_eV": -0.6}, "Ni 3d": {"electrons_per_atom": 8.8, "centre_eV": -1.93, "lower_mark_eV": -3.4, "upper_mark_eV": -0.6}}, "states_at_the_fermi_level_per_eV_per_atom": 0.75, "mean_states_per_eV_per_atom_in_ranges_from_the_fermi_level": {"−1.5 to 0 eV": 1.94, "−0.3 to 0 eV": 1.31, "0 to 0.3 eV": 0.61, "0 to 1.5 eV": 0.71}, "shares_at_the_fermi_level_percent": {"Ni 3d": 70, "Zr 4d": 9, "La 5d": 7, "La 4f": 1, "the rest": 13}, "states_at_the_fermi_level_per_eV_per_atom_of_its_element": {"La 5d": 0.33, "La 4f": 0.054, "Zr 4d": 0.79, "Ni 3d": 0.69}}, "structure": {"cell": {"a": 4.864, "c": 25.154}, "sites": [["La", "6c", 0, 0, 0.1363], ["Zr", "3a", 0, 0, 0], ["Ni", "3b", 0, 0, 0.5], ["Ni", "6c", 0, 0, 0.3329], ["Ni", "18h", 0.166, 0.834, 0.4108]], "relaxed_in": "r²SCAN", "starting_structure": "a calculated one from the Alexandria database"}, "ground_state": {"method": "r²SCAN", "program": "our DFT code", "energy_above_hull_meV_per_atom": 73, "magnetic_order": "none"}, "notes_on_the_results": {"notes": ["Within 1.5 eV of the Fermi level the density of states, per eV and atom and averaged over about 0.1 eV, is highest (3.07) at −1.15 eV. Within 1.5 eV of the Fermi level it is lowest (0.57) at +0.40 eV."]}, "run_times": {"this_property": ["Our DFT code, r²SCAN single point with density of states (12 atoms, 9×9×9 k-mesh, 16×16×16 k-mesh for the density of states): 2.2 min on 16 vCPUs (Intel Xeon)."]}}